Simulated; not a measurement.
{"formula": "Tl2PbGeS4", "space_group": "P2_1/c", "property": "relaxed structure and formation energy", "method": {"name": "r²SCAN+rVV10", "program": "dft"}, "notes": ["A learned potential took the relaxation's first steps, and DFT finished it. No distortion of lower symmetry was looked for, except any that an order of spins or orbitals brings, so the crystal may be unstable against one.", "The values with spin–orbit coupling rest on a further run, with no atom moved. All the others leave it out. In our tests on four compounds of Pb, formation energies lay 0.12 eV per atom below measured enthalpies on average without the coupling, and 0.03 below with it.", "The hull is built from a list of measured and predicted phases of these elements, in the same method. Most of those were relaxed by a learned potential and then loosely by DFT, which in a few left the potential's cell as it was.", "Without spin–orbit coupling, which lowers free atoms of Tl, Pb, Bi and Po, the cohesive energy is too high.", "A label such as Tl1 counts that element's sites, in the structure's order.", "Our list of phases has no other structure of this formula, so none was compared.", "The gap in r²SCAN+rVV10 is typically 20 to 30% too narrow, by our tests.", "With spin–orbit coupling a gap in r²SCAN+rVV10 is usually too narrow, so it needn't be nearer the real one than the gap without."], "caution": "Some of these results are doubtful; see the notes after them.", "values": {"formation_energy_eV_per_atom": -0.559, "energy_above_hull_meV_per_atom": 0, "cohesive_energy_eV_per_atom": 3.58, "band_gap_eV": 2.1, "gap_is_direct": false, "least_direct_gap_eV": 2.13, "density_g_per_cm3": 6.44, "volume_Å3_per_atom": 26.33, "magnetic_order": "none", "formation_energy_with_spin_orbit_eV_per_atom": -0.492, "band_gap_with_spin_orbit_eV": 1.75, "least_direct_gap_with_spin_orbit_eV": 1.79, "dimensions_of_bonding": 3, "is_polar": false, "nearest_neighbours_Å": {"Ge–S": 2.18, "Pb–S": 2.82, "Tl–S": 3.05}, "neighbours": {"Tl1": "6 S at 3.08 to 3.50 Å, 2 Tl at 3.48 and 3.79 Å and 1 Ge at 3.65 Å [1 more S at 3.86 Å]", "Tl2": "6 S at 3.05 to 3.51 Å and 1 Tl at 3.48 Å [2 more S at 3.97 to 4.06 Å]", "Pb": "6 S at 2.82 to 3.24 Å [1 more S at 3.71 Å]", "Ge": "4 S (1 at 2.18, 2 at 2.22 and 1 at 2.25 Å) [GeS₄ tetrahedron, angles 105 to 116°]", "S1": "1 Ge at 2.18 Å and 5 Tl at 3.06 to 3.50 Å", "S2": "1 Ge at 2.25 Å, 2 Pb at 2.82 and 3.13 Å and 3 Tl (1 at 3.08, 1 at 3.17 and 1 at 3.31 Å)", "S3": "1 Ge at 2.22 Å, 2 Pb at 2.89 and 3.24 Å and 3 Tl (1 at 3.23, 1 at 3.43 and 1 at 3.51 Å)", "S4": "1 Ge at 2.22 Å, 2 Pb at 2.85 and 3.11 Å and 1 Tl at 3.05 Å"}, "shortest_distances_of_other_pairs_Å": {"Pb–Ge": 3.6, "Tl–Pb": 3.84}, "lowest_mixture_of_other_formulas": [{"formula": "Tl2GeS3", "space_group": "P-1", "share_of_atoms": 0.75, "formation_energy_eV_per_atom": -0.497, "structure_is_from": "the Materials Project"}, {"formula": "PbS", "space_group": "Fm-3m", "share_of_atoms": 0.25, "formation_energy_eV_per_atom": -0.671, "structure_is_from": "the Materials Project"}], "energy_above_that_mixture_meV_per_atom": -18}, "measured": ["Measured at an unlisted temperature: a = 10.503 Å, b = 9.114 Å, c = 8.907 Å and β = 94.09° (Zeitschrift für Naturforschung B 35, 335, 1980; COD 7222958). The relaxed volume is 0.9% smaller. In the measured cell, the relaxed fractional coordinates put every atom within 0.06 Å of its measured place.", "Measured: density 6.38 g/cm³ (monoclinic, calculated from X-ray cell).", "Measured: volume 26.58 Å³/atom (diffraction)."], "structure": {"cell": {"a": 10.473, "b": 9.057, "c": 8.906, "beta": 94.06}, "sites": [["Tl", "4e", 0.0544, 0.1909, 0.0635], ["Tl", "4e", 0.2263, 0.6097, 0.9025], ["Pb", "4e", 0.4481, 0.1959, 0.1016], ["Ge", "4e", 0.26, 0.0267, 0.794], ["S", "4e", 0.0778, 0.534, 0.1758], ["S", "4e", 0.2665, 0.2262, 0.3188], ["S", "4e", 0.2939, 0.5616, 0.5255], ["S", "4e", 0.4228, 0.5325, 0.1596]], "relaxed_in": "r²SCAN+rVV10", "before_relaxation": {"source": "a measured one from the Crystallography Open Database", "space_group": "P2_1/c", "cell": {"a": 10.503, "b": 9.114, "c": 8.907, "beta": 94.09}, "sites": [["Tl", "4e", 0.0524, 0.1917, 0.0581], ["Tl", "4e", 0.2289, 0.6088, 0.8983], ["Pb", "4e", 0.4468, 0.1943, 0.1021], ["Ge", "4e", 0.2609, 0.0265, 0.7923], ["S", "4e", 0.078, 0.5356, 0.1775], ["S", "4e", 0.2656, 0.2275, 0.316], ["S", "4e", 0.2936, 0.5613, 0.5242], ["S", "4e", 0.4256, 0.532, 0.1602]]}}, "notes_on_the_results": {"notes": ["Through its 6 S, Tl1 shares faces with 2 Tl and 1 Pb, edges with 4 Tl and 2 Ge, and corners with 4 Tl (Tl–S–Tl 120 to 140°), 3 Pb and 2 Ge. Through its 6 S, Tl2 shares faces with 2 Tl, edges with 2 Tl, 2 Pb and 1 Ge, and corners with 4 Tl (Tl–S–Tl 99 to 140°), 4 Pb and 4 Ge. Through its 6 S, Pb shares a face with 1 Tl, edges with 2 Tl, 1 Pb and 3 Ge, and corners with 7 Tl and 4 Pb (Pb–S–Pb 100 to 126°). Through its 4 S, Ge shares edges with 3 Tl and 3 Pb, and corners with 6 Tl.", "The formation energy is relative to hcp Tl, fcc Pb, diamond Ge and orthorhombic S₈.", "The relaxed crystal is itself among the listed phases, one from the Materials Project, and the Materials Project or the COD lists a sample in its space group.", "No moments survive from a start with parallel spins.", "The band gap is indirect, from a point near k = (0.08, 0.21, −0.04) to a point near k = (0.33, 0, 0.08). At their nearest, the two edges' k-points lie 0.23 Å⁻¹ apart. The least direct gap lies at a point near k = (0.32, 0, −0.04). Here k is in the reciprocal axes of the conventional cell.", "Its band edges weren't searched for again with spin–orbit coupling, so its gap with that may be too wide."], "on_the_method": {"known_error": "On compounds with a large volume per atom in our tests, it missed measured formation enthalpies by 0.06 eV per atom and volumes by 1.7% on average. Its competing phases and elements may have used any of our builds. Put on one zero, their energies agreed within 0.13 meV per atom in nine of ten, but about one magnetic run in fifty ended in another state."}}, "run_times": {"relaxation_and_ground_state": ["The learned potential PET-MAD, first guess at the structure, which DFT may not use (32 atoms): 10 s on 4 vCPUs (Intel Xeon).", "r²SCAN+rVV10 single point (32 atoms, 12 k-points, spin-polarised): 18 s on 16 vCPUs (Intel Xeon).", "r²SCAN+rVV10 single point (32 atoms, 8 k-points): 19 s on 4 vCPUs (Intel Xeon).", "r²SCAN+rVV10 relaxation, 2 runs (32 atoms): 22 s (54 k-points, 2 steps) and 23 s (12 k-points, 8 steps) on 16 vCPUs (AMD EPYC).", "r²SCAN+rVV10 single point with band energies, 4 runs (32 atoms, 12 k-points): from 13 s (bands at 10 k-points) to 36 s (bands at 36 k-points) on 16 vCPUs, summing to 83 s.", "r²SCAN+rVV10+SOC single point with band energies (32 atoms, 8 k-points, bands at 15 k-points): 39 s on 16 vCPUs (AMD EPYC).", "Together these used 51 vCPU-minutes."]}}